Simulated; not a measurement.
{"formula": "CaMnIrGe2", "space_group": "I-4m2", "property": "surface energy and work function", "of": {"face": "(1 0 1)", "terminations": ["Mn, with Ge at 0.50 Å beneath it as cut", "Ca, with Ir at 0.95 Å beneath it as cut"]}, "method": {"name": "r²SCAN on a slab", "program": "dft", "known_error": "In our r²SCAN tests on four faces of Fe and Ni, work functions were 0.25 to 1.0 eV too low, and Fe's mean surface energy matched measurement; other magnets' are untested."}, "notes": ["The slab was started in the crystal's magnetic order, and no other was tried at the face.", "The surface stress is rough: in our test on one face of a metal, it went from 0.8 to 1.9 N/m with the mesh and the thickness.", "The moments are sizes, for each element's outermost atoms, however deep those lie. Each is within a sphere whose radius is about 0.4 of its atom's shortest bond, so a change in that bond at the face changes the value by that alone.", "The cut breaks 17.0 Ca–Ge (3.13 to 3.14 Å), 12.7 Ca–Mn (3.39 to 3.41 Å), 8.5 Mn–Ir (2.86 Å), 4.2 Ca–Ir (3.39 Å), 4.2 Ir–Ge (2.49 Å) and 4.2 Mn–Ge (2.50 Å) bonds per nm², for the two new faces together.", "The slab's two sides differ, so its energy and stress are their means, and any pair of numbers is in the order of the terminations.", "The slab is bare and stoichiometric. A learned potential (PET-OMat) chose its cut and starting positions, from which r²SCAN relaxed it, with its middle held. A reconstruction may have been missed, and no other thickness was tried.", "The values leave out spin–orbit coupling.", "The remaining notes are on the crystal's structure and ground state.", "A non-collinear magnetic order, of which none was calculated, may be lower.", "r²SCAN can give a metal moments that are too large, or that the real one lacks, and can choose the wrong order."], "caution": "The crystal's structure or ground state is in some doubt; see the notes after the results.", "structure": {"cell": {"a": 4.05, "c": 10.919}, "sites": [["Ca", "2a", 0, 0, 0], ["Mn", "2c", 0, 0.5, 0.25], ["Ir", "2d", 0, 0.5, 0.75], ["Ge", "4e", 0, 0, 0.3821]], "relaxed_in": "r²SCAN", "starting_structure": "a calculated one from the Alexandria database", "slab": {"atoms": 20, "thickness_A": 15.2, "surface_cell": {"a": 4.05, "b": 6.16, "gamma": 109.2}}}, "values": {"mean_surface_energy_J_per_m2": 1.28, "work_function_eV": [4.23, 2.51], "mean_tensile_surface_stress_averaged_over_directions_N_per_m": 0.5, "outer_atoms_move_out_from_slab_middle_A": [{"Mn": -0.25}, {"Ca": -0.17}], "moment_within_spheres_of_topmost_atoms_μB": [{"Mn": 3.74}, {"Mn": 3.52}], "their_moment_within_spheres_in_the_crystal_μB": [{"Mn": 3.44}, {"Mn": 3.44}]}, "ground_state": {"method": "r²SCAN", "program": "dft", "energy_above_hull_meV_per_atom": 3, "magnetic_order": "antiferromagnetic"}, "notes_on_the_results": {"notes": ["Another cut of this face gives 1.34 J/m², as the mean of its two sides.", "The remaining notes are on the crystal's structure and ground state.", "In its magnetic order, a distortion shifts atoms by up to 0.02 Å, which is averaged out in the structure that is given."]}, "run_times": {"this_property": ["The learned potential PET-OMat, first guess at the structure, which DFT may not use (10 atoms): 7 s on 4 vCPUs (AMD EPYC).", "The learned potential PET-OMat, screening and relaxations of candidate slabs, 4 runs: from 45 s (at most 96 atoms, 1 face) to 1.7 min (at most 96 atoms, 12 faces) on 16 vCPUs, summing to 4.8 min.", "r²SCAN relaxation in a fixed cell, 6 runs (spin-polarised, cell with vacuum): from 57 s (20 atoms, 45 k-points, 4 steps) to 9.4 min (40 atoms, 30 k-points, 5 steps) on 16 vCPUs, summing to 23 min.", "r²SCAN single point, 12 runs (spin-polarised): from 94 s (10 atoms, 1,176 k-points) to 6.4 min (20 atoms, 567 k-points) on 16 vCPUs, summing to 39 min.", "Together these used 18 vCPU-hours.", "These runs were for 6 cuts of its faces together."]}}